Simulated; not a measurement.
{"formula": "VNi3Al2", "space_group": "P4/mmm", "property": "optical response and colour of a metal", "method": {"name": "r²SCAN", "program": "dft", "known_error": "In our tests on 21 metals, its reflectance near 633 nm missed the measured one by 4 percentage points in the median, but by 19 to 28 in copper, TiN and AuAl₂, and in an earlier test by 38 in VN."}, "notes": ["The spectrum is that of independent particles, without local fields or spin–orbit coupling. The free electrons' damping isn't calculated, but taken as 0.1 eV. The transitions between bands are smeared by 0.1 eV, and their lifetimes, which would smooth peaks and dips, are left out.", "A reflectance is a flat surface's at normal incidence, and the colour is that of its mirror reflection in daylight. They and ε are means over polarisations. The film is free-standing and has that mean ε, and the sunlight is AM1.5G. The sphere is far smaller than the wavelength, and a value for a range is a mean over photon energy. The dip is the lowest clear local minimum from 390 to 750 nm, and its place is only rough.", "These are the figures of the magnetic order that is given, and can change much with that order. The plasma energy and colour can be far off if the moments are false.", "The lowest plasmon is taken as the first energy at which ε₁ rises through zero with an ε₂ under 2, or under 5 if that zero is sharp. The strongest peak of energy loss can lie far higher. Over 8 eV ε₁ often grazes zero, so the plasmon can be many eV wide, and another zero could have counted. Its energy hasn't been tested against measurement.", "The remaining notes are on the crystal's structure and ground state.", "r²SCAN can give a metal moments that are too large, or that the real one lacks, and can choose the wrong order."], "caution": "The crystal's structure or ground state is in some doubt; see the notes after the results.", "structure": {"cell": {"a": 2.787, "c": 9.198}, "sites": [["V", "1a", 0, 0, 0], ["Ni", "1d", 0.5, 0.5, 0.5], ["Ni", "2h", 0.5, 0.5, 0.1775], ["Al", "2g", 0, 0, 0.3376]], "relaxed_in": "r²SCAN", "starting_structure": "a calculated one from the Alexandria database"}, "values": {"unscreened_plasma_energy_of_free_electrons_eV": 3.98, "least_unscreened_plasma_energy_over_polarisations_eV": 3.3, "polarisation_of_plasmon_and_onset": "across c", "lowest_plasmon_eV": 17.78, "interband_onset_eV": null, "reflectance_percent": {"450 nm": 49, "550 nm": 46, "633 nm": 46, "650 nm": 47}, "permittivity_at_633_nm": {"ε1": 2.7, "ε2": 15}, "dip_in_reflectance": {"wavelength_nm": 600, "reflectance_percent": 45}, "interband_ε2": {"0.5 eV": 91, "0.75 eV": 50, "1 eV": 31, "1.25 eV": 20, "1.5 eV": 16, "2 eV": 14, "3 eV": 14, "5 eV": 10}, "colour_CIELAB": {"L*": 74, "a*": 0, "b*": -3, "C*": 3}, "sunlight_absorbed_by_an_opaque_piece_percent": 44, "daylight_through_a_10_nm_film_percent": 28, "width_of_hyperbolic_range_eV": 0.0, "absorption_of_a_small_sphere_in_water_um2_per_um3": {"400 to 700 nm": 15, "700 to 1350 nm": 6.9}, "mean_interband_ε2_from_800_to_2500_nm": 37}, "ground_state": {"method": "r²SCAN", "program": "dft", "energy_above_hull_meV_per_atom": 32, "magnetic_order": "antiferromagnetic", "kind_of_order_is_decided_in_this_method": false}, "notes_on_the_results": {"notes": ["The free electrons' plasma energy is 3.98 eV (4.3 across c and 3.3 along c). The plasmon is given for light polarised across c, where the crystal conducts best. That polarisation's ε₁ first rises through zero at 1.54 eV, but with an ε₂ of 18 that is too damped to count as a plasmon. The lowest zero that is sharp, or has little loss, is the plasmon at 17.78 eV.", "Up to 8 eV, the mean ε₂ of the transitions between bands has a local peak of 18 at 2.6 eV. For light polarised across c, the ε₂ of the transitions between bands is already over 1 at 0.3 eV, the lowest energy that is looked at, so no onset is given. A clear window, in which it stays under 1 just above the plasmon, is looked for only where the plasmon lies under 5 eV.", "The absorption of a small sphere of it in water has no strong, clear peak between 0.5 and 5 eV, but rises to 52 μm² per μm³ by 5 eV. The sphere's plasmon needs ε₁ near −3.5 and a small ε₂.", "From 4.14 eV to 4.53 eV, ε₁ is negative for one polarisation and positive for another, and that is the widest of several such stretches. But to count as hyperbolic it has to be larger in size than ε₂ in both, and no such range is 0.05 eV wide. Within that stretch it comes nearest at 4.19 eV, where ε is 0.62 + 13i across c and −0.60 + 13i along c.", "The remaining notes are on the crystal's structure and ground state.", "The magnetic order is undecided, since the lowest states are too close to rank with confidence."]}, "run_times": {"this_property": ["r²SCAN single point with independent-particle optics (12 atoms, 648 k-points, 163 bands, k·p interpolation between the k-points, spin-polarised): 2.2 min on 16 vCPUs (AMD EPYC)."]}}